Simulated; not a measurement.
{"formula": "Co8Ga", "space_group": "I4/mmm", "property": "magnetic ground state among collinear orders", "method": {"name": "r²SCAN", "program": "dft", "known_error": "On metals of V to Ni other than oxides and halides in our tests, it told rightly whether a magnet has a net moment or is an antiferromagnet in 82 of 96, made strong magnets' net moments 14% too large on average, and gave moments to 13 of 22 that have no magnetic order. Its competing phases and elements may have used one too. Put on one zero, their energies agreed within 0.13 meV per atom in nine of ten, but about one magnetic run in fifty ended in another state."}, "notes": ["The moments are spins alone, and a site's is that within a sphere whose radius is about 0.4 of its atom's shortest bond.", "A label such as Co1 counts that element's sites, in the structure's order.", "Moments that are too large can reverse the polarisation's sign, as they do in iron.", "r²SCAN puts the magnetic metals Cr, Fe and Co too low in energy beside many of their compounds, so one that has been made can seem unstable, most of all where that element is among its competing phases.", "In our tests r²SCAN made most magnetic metals' net moments too large, a few by over half. A weak moment can be several times too large, and even a large one may not be real."], "caution": "Some of these results are doubtful; see the notes after them.", "values": {"magnetic_order": "ferromagnetic", "kind_of_order_is_decided_in_this_method": true, "net_moment_μB_per_formula_unit": 13.98, "magnetisation_T": 1.63, "site_moments_μB": {"Co1": 1.86, "Co2": 1.87, "Ga": -0.06}, "spin_polarisation_at_fermi_level_percent": -52, "list_of_orders": [{"order": "parallel spins", "energy_meV_per_magnetic_atom": 0}, {"order": "spins opposed in all of the Co2–Co2 pairs at 2.42 Å, none of the Co1–Co1 pairs at 2.42 Å, half of the Co2–Co2 pairs at 2.46 Å and 1/4 of the Co1–Co2 pairs at 2.46 Å", "energy_meV_per_magnetic_atom": 193}, {"order": "spins opposed in none of the Co2–Co2 pairs at 2.42 Å, half of the Co1–Co1 pairs at 2.42 Å, half of the Co2–Co2 pairs at 2.46 Å and none of the Co1–Co2 pairs at 2.46 Å", "energy_meV_per_magnetic_atom": 196}]}, "structure": {"cell": {"a": 7.51, "c": 3.543}, "sites": [["Co", "8h", 0.3279, 0.3279, 0], ["Co", "8i", 0.3391, 0, 0], ["Ga", "2a", 0, 0, 0]], "relaxed_in": "r²SCAN", "starting_structure": "a calculated one from the Alexandria database"}, "ground_state": {"method": "r²SCAN", "program": "dft", "energy_above_hull_meV_per_atom": 23}, "notes_on_the_results": {"notes": ["By their coarse meshes of k-points, the list's energies can be several meV off.", "The polarisation is averaged over about 0.1 eV, and is negative since it favours the minority spin.", "This is the lowest state found from 11 collinear starts. The list's distances and energies, per Co, are from rougher runs with fewer k-points, on the structure relaxed from parallel spins. One opposed order ends in a cell of another shape, which differs from this one by a strain of up to 21%, and lies 122 meV per Co above this state. That isn't a coupling of the spins. An order that turns over less often, as with two layers up and two down, lies closer to parallel spins, at +173 meV per Co with the full k-points, but isn't counted as the best other state. The list leaves out further states, from +247 up."]}}